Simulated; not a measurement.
{"formula": "Ti5Al", "space_group": "P-62m", "property": "orbital make-up of the electronic states", "method": {"name": "r²SCAN, with Löwdin's projections of the states", "program": "our DFT code", "known_error": "In our tests on 61 crystals, our DFT code and VASP agreed within 0.05 eV on a centre and 1 point on a share nine times in ten, but another choice of orbitals often changes a share by 10 to 60% of itself, and typically moves a centre by 0.1 eV, or by 0.3 for an early metal's d and 0.7 for a metal's p."}, "notes": ["Our DFT code projects the states on free atoms' orbitals, made orthogonal by Löwdin's method, and our own script averages over energy, so counts and shares are approximate.", "A shell's centre is the mean energy of the middle 80% of its filled states, over all its element's atoms, and its marks are the means around their 10% and 90% points. Its count includes its share of the bonds, so a formally empty shell has one too.", "Energies are from the Fermi level, and states are counted down to −17 eV. A shell may have gaps between its marks, so its centre is a mean and needn't be a level. Weight in a distant band can pull a mark far out, and the centre too.", "Densities of states are of both spins, and are converged to about 5%, except beside narrow peaks and in dips. Those at the Fermi level are averaged over about 0.1 eV, so beside a steep edge they take in its tail.", "The rest of the states lies in shells that aren't named, such as most elements' outer s, or in no orbital, as between the atoms. Most metals' empty p shells aren't projected on, so their neighbours' counts and shares take in part of that weight."], "structure": {"cell": {"a": 5.027, "c": 4.632}, "sites": [["Ti", "2c", "1/3", "2/3", 0], ["Ti", "3g", 0.3202, 0, 0.5], ["Al", "1a", 0, 0, 0]], "relaxed_in": "r²SCAN", "starting_structure": "a calculated one from the Open Quantum Materials Database"}, "values": {"filled_shells": {"Ti 3d": {"electrons_per_atom": 2.9, "centre_eV": -1.33, "lower_mark_eV": -2.9, "upper_mark_eV": -0.4}, "Al 3p": {"electrons_per_atom": 2.6, "centre_eV": -2.59, "lower_mark_eV": -4.2, "upper_mark_eV": -0.9}}, "states_at_the_fermi_level_per_eV_per_atom": 0.74, "mean_states_per_eV_per_atom_in_ranges_from_the_fermi_level": {"−1.5 to 0 eV": 1.2, "−0.3 to 0 eV": 0.58, "0 to 0.3 eV": 1.02, "0 to 1.5 eV": 1.46}, "shares_at_the_fermi_level_percent": {"Ti 3d": 89, "Al 3p": 3, "the rest": 8}, "states_at_the_fermi_level_per_eV_per_atom_of_its_element": {"Ti 3d": 0.79, "Al 3p": 0.13}}, "ground_state": {"method": "r²SCAN", "program": "our DFT code", "energy_above_hull_meV_per_atom": 38, "magnetic_order": "none"}, "notes_on_the_results": {"notes": ["Within 1.5 eV of the Fermi level the density of states, per eV and atom and averaged over about 0.1 eV, is highest (1.96) at +0.95 eV. Within 1.5 eV of the Fermi level it is lowest (0.48) at −0.25 eV."]}, "run_times": {"this_property": ["Our DFT code, r²SCAN single point with density of states (6 atoms, 8×8×8 k-mesh, 3,150-point k-mesh for the density of states): 31 s on 4 vCPUs (AMD EPYC)."]}}